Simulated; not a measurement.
{"formula": "RbAg2IBr6", "space_group": "P1", "property": "relaxed structure and formation energy", "method": {"name": "r²SCAN+rVV10", "program": "dft"}, "notes": ["DFT took every step of the relaxation. No distortion of lower symmetry was looked for, except any that an order of spins or orbitals brings, so the crystal may be unstable against one.", "The values with spin–orbit coupling rest on a further run, with no atom moved. All the others leave it out.", "The hull is built from a list of measured and predicted phases of these elements, in the same method. Most of those were relaxed by a learned potential and then loosely by DFT, which in a few left the potential's cell as it was.", "In our tests the cohesive energies of 22 transition metals missed by 0.4 eV per atom on average, and a compound carries its elements' errors in proportion.", "A label such as Ag1 counts that element's sites, in the structure's order.", "The formation energy is relative to bcc Rb, fcc Ag, solid I₂ and solid Br₂.", "Our list of phases has no other structure of this formula, so none was compared."], "caution": "Some of these results are doubtful; see the notes after them.", "structure": {"cell": {"a": 6.281, "b": 7.007, "c": 8.885, "alpha": 71.52, "beta": 64.77, "gamma": 78.1}, "sites": [["Rb", "1a", 0, 0, 0], ["Ag", "1a", 0.0953, 0.1195, 0.3939], ["Ag", "1a", 0.5586, 0.5518, 0.1992], ["I", "1a", 0.5175, 0.4199, 0.691], ["Br", "1a", 0.0054, 0.4588, 0.1675], ["Br", "1a", 0.3058, 0.7862, 0.6504], ["Br", "1a", 0.2859, 0.3408, 0.5093], ["Br", "1a", 0.4094, 0.9407, 0.1634], ["Br", "1a", 0.7186, 0.483, 0.8861], ["Br", "1a", 0.7438, 0.0366, 0.6962]], "relaxed_in": "r²SCAN+rVV10", "before_relaxation": {"source": "a calculated one from the Alexandria database", "space_group": "P1", "cell": {"a": 6.932, "b": 7.102, "c": 8.999, "alpha": 78.29, "beta": 69.24, "gamma": 75.07}, "sites": [["Rb", "1a", 0, 0, 0], ["Ag", "1a", 0.1714, 0.1758, 0.3319], ["Ag", "1a", 0.623, 0.5942, 0.1695], ["I", "1a", 0.5983, 0.4279, 0.6386], ["Br", "1a", 0.0343, 0.477, 0.1291], ["Br", "1a", 0.3412, 0.7767, 0.6451], ["Br", "1a", 0.4393, 0.3396, 0.4138], ["Br", "1a", 0.4564, 0.9662, 0.1064], ["Br", "1a", 0.7553, 0.4924, 0.8561], ["Br", "1a", 0.8827, 0.0691, 0.6041]]}}, "values": {"formation_energy_eV_per_atom": -0.554, "energy_above_hull_meV_per_atom": 76, "cohesive_energy_eV_per_atom": 2.3, "band_gap_eV": 1.0, "gap_is_direct": true, "least_direct_gap_eV": 1.0, "density_g_per_cm3": 4.51, "volume_Å3_per_atom": 33.44, "magnetic_order": "none", "formation_energy_with_spin_orbit_eV_per_atom": -0.551, "band_gap_with_spin_orbit_eV": 0.97, "least_direct_gap_with_spin_orbit_eV": 0.97, "dimensions_of_bonding": 3, "is_polar": true, "nearest_neighbours_Å": {"Ag–Br": 2.61, "I–Br": 2.63, "Rb–Br": 3.35}, "neighbours": {"Rb": "8 Br at 3.35 to 4.05 Å, 2 Ag at 4.07 and 4.14 Å and 1 I at 4.24 Å [1 more Br at 4.30 Å]", "Ag1": "5 Br (4 at 2.61 to 2.78 and 1 at 3.21 Å)", "Ag2": "4 Br (2 at 2.66, 1 at 2.67 and 1 at 2.69 Å) [AgBr₄, with angles of 85 to 131°]", "I": "4 Br at 2.63 to 2.82 Å and 1 Rb at 4.24 Å", "Br1": "2 Ag at 2.66 and 2.72 Å (117° apart) and 2 Rb at 3.61 and 3.96 Å", "Br2": "1 I at 2.63 Å, 1 Ag at 3.21 Å and 1 Rb at 3.50 Å", "Br3": "2 Ag at 2.67 and 2.78 Å, 1 I at 2.82 Å and 1 Rb at 4.05 Å", "Br4": "2 Ag at 2.61 and 2.66 Å (129° apart) and 2 Rb at 3.35 and 3.42 Å", "Br5 and Br6": "1 Ag at 2.63 to 2.69 Å, 1 I at 2.72 to 2.76 Å (Ag–Br–I 99 to 135°) and 1 Rb at 3.53 to 3.61 Å"}, "lowest_mixture_of_other_formulas": [{"formula": "Ag3Br4", "space_group": "C2/m", "share_of_atoms": 0.35, "formation_energy_eV_per_atom": -0.397, "structure_is_by_analogy": true}, {"formula": "RbIBr4", "space_group": "C2/c", "share_of_atoms": 0.3, "formation_energy_eV_per_atom": -0.743, "structure_is_from": "Alexandria"}, {"formula": "RbAgBr3", "space_group": "P4mm", "share_of_atoms": 0.25, "formation_energy_eV_per_atom": -1.043, "structure_is_from": "the Materials Project"}, {"formula": "IBr", "space_group": "Cmcm", "share_of_atoms": 0.1, "formation_energy_eV_per_atom": -0.07, "structure_is_from": "the Materials Project"}], "energy_above_that_mixture_meV_per_atom": 76, "lower_form_from_a_second_start": {"space_group": "P1", "cell": {"a": 6.851, "b": 6.33, "c": 8.651, "alpha": 72.52, "beta": 66.13, "gamma": 78.77}, "sites": [["Rb", "1a", 0, 0, 0], ["Ag", "1a", 0.2403, 0.1482, 0.3012], ["Ag", "1a", 0.57, 0.4367, 0.2205], ["I", "1a", 0.61, 0.225, 0.6463], ["Br", "1a", 0.003, 0.4419, 0.1551], ["Br", "1a", 0.5766, 1.0106, 0.4129], ["Br", "1a", 0.2541, 0.4684, 0.6254], ["Br", "1a", 0.4488, 0.8443, 0.1072], ["Br", "1a", 0.6301, 0.4284, 0.8689], ["Br", "1a", 0.9677, -0.0571, 0.6318]]}}, "notes_on_the_results": {"notes": ["The crystal's relaxation moved far from the starting structure.", "Through its 5 Br, Ag1 shares corners with 3 Ag (Ag–Br–Ag 97 to 129°) and 3 I. Through its 4 Br, Ag2 shares corners with 3 Ag (Ag–Br–Ag 97 to 129°) and 2 I. Through its 4 Br, I shares corners with 5 Ag. That count leaves out Rb.", "Started from a learned potential's guess instead, DFT relaxes the crystal into another form, with space group P1 and 32.61 Å³ per atom, which is 4 meV per atom lower.", "Neighbours in that form: Rb has 8 Br at 3.38 to 3.76 Å. Ag1 has 4 Br (1 at 2.60, 2 at 2.74 and 1 at 2.78 Å) and 1 Ag at 2.91 Å [AgBr₄, with angles of 81 to 154°]. Ag2 has 5 Br (4 at 2.57 to 2.92 and 1 at 3.33 Å) and 1 Ag at 2.91 Å. I has 4 Br at 2.66 to 2.85 Å [IBr₄ square, angles 85 to 96°]. Br1 and Br4 have 2 Ag at 2.57 to 2.79 Å (127 to 128° apart) and 2 Rb at 3.38 to 3.76 Å. Br2 has 2 Ag at 2.71 and 2.74 Å, 1 I at 2.85 Å and 1 Rb at 3.59 Å. Br3 has 1 I at 2.66 Å, 1 Ag at 3.33 Å (I–Br–Ag 73°) and 1 Rb at 3.74 Å. Br5 and Br6 have 1 I at 2.68 to 2.72 Å, 1 Ag at 2.78 to 2.92 Å (I–Br–Ag 99 to 151°) and 1 Rb at 3.41 to 3.59 Å. The shortest Ag–I distance is 3.63 Å and Rb–Ag 3.93 Å.", "The other values and the later notes are of the crystal, and not of that form.", "No lower state came from starting with parallel or opposed spins.", "The band gap is direct, at the zone-boundary point k = (0, 0, 0.5). Here k is in the reciprocal axes of the conventional cell.", "At its size, the gap in r²SCAN+rVV10 is typically 20 to 40% too narrow, by our tests, and can be under half the real one."], "on_the_method": {"known_error": "On compounds with a large volume per atom in our tests, it missed measured formation enthalpies by 0.06 eV per atom and volumes by 1.7% on average. Its competing phases and elements may have used any of our builds. Put on one zero, their energies agreed within 0.13 meV per atom in nine of ten, but about one magnetic run in fifty ended in another state."}}, "run_times": {"relaxation_and_ground_state": ["The learned potential PET-MAD, first guess at the structure, which DFT may not use (10 atoms): 10 s on 4 vCPUs (AMD EPYC).", "r²SCAN+rVV10 single point, 3 runs (10 atoms): from 17 s (36 k-points, spin-polarised) to 22 s (120 k-points) on 16 vCPUs (Intel Xeon), summing to 58 s.", "r²SCAN+rVV10 single point, 6 runs (10 atoms): from 15 s (24 k-points, light settings) to 62 s (24 k-points, spin-polarised) on 4 vCPUs (Intel Xeon), summing to 2.9 min.", "r²SCAN+rVV10 relaxation, 5 runs (10 atoms): from 8 s (36 k-points, 6 steps) to 37 s (36 k-points, 16 steps) on 16 vCPUs, summing to 80 s.", "r²SCAN+rVV10 single point with band energies, 2 runs (10 atoms, 80 k-points): 15 s (bands at 22 k-points) and 37 s (bands at 238 k-points) on 16 vCPUs (Intel Xeon).", "r²SCAN+rVV10+SOC single point with band energies (10 atoms, 45 k-points, bands at 13 k-points): 29 s on 16 vCPUs (Intel Xeon).", "Together these used 70 vCPU-minutes."]}}